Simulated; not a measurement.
{"formula": "MnScO3", "space_group": "P6_3cm", "property": "Raman spectrum", "method": {"name": "harmonic modes at Γ, from force constants by displacements in r²SCAN+U, and Born charges and Raman tensors by perturbation theory in PBEsol, with Placzek's formula for a powder's areas at 532 nm and 300 K, off resonance", "program": "The DFT code, with our own scripts for the modes, their symmetries and their areas", "known_error": "In our tests on 11 magnets with a gap, ten of them with a U, half of 62 measured Raman lines were met within 1.2%, and nine in ten within 3.8%."}, "notes": ["Strongest means of largest area. Widths aren't calculated, and a narrow line may stand taller.", "At third order the DFT code takes a magnet only in a GGA without a U, whose gap is usually far too narrow, and the response may then be several times too large. So the lines' areas, the permittivity and any longitudinal frequency are unsettled, and nothing that rests on them counts as a value.", "Only a few kinds of bond are examined in naming a mode's motion, so it may also stretch others.", "The magnetic order has less symmetry than the atoms, and the modes are averaged over its domains, so any splitting that it causes is left out.", "Polar modes are given at their transverse frequencies, with only the Raman area that is scattered within about 15 cm⁻¹ of those. Their longitudinal and oblique waves scatter at other frequencies, and are left out of the lines, the total and the shares.", "Scattering by magnons is left out.", "The remaining notes are on the crystal's structure and ground state.", "In our tests on oxides, the gap in r²SCAN with a U missed measured ones by 0.5 eV on average, and was about as often too wide as too narrow.", "r²SCAN+U can choose the wrong magnetic order, or give one to a crystal that really has none."], "caution": "Some of these results are doubtful; see the notes after them.", "structure": {"cell": {"a": 5.838, "c": 11.18}, "sites": [["Mn", "6c", 0.3331, 0, 0], ["Sc", "2a", 0, 0, 0.2247], ["Sc", "4b", "1/3", "2/3", 0.2703], ["O", "2a", 0, 0, 0.0319], ["O", "4b", "1/3", "2/3", 0.4736], ["O", "6c", 0.3017, 0, 0.832], ["O", "6c", 0.366, 0, 0.1671]], "relaxed_in": "r²SCAN+U (U = 1.7 eV on Mn)", "starting_structure": "a calculated one from the Materials Project"}, "values": {"lines_allowed_by_symmetry": 38, "strongest_line_cm-1": null, "strongest_line_percent_of_area": null, "strongest_line_efficiency_1e-9_per_cm_per_sr": null, "total_efficiency_1e-9_per_cm_per_sr": null, "lines": [{"frequency_cm-1": 122, "symmetry": "E2", "area_percent_of_strongest": null, "kinetic_energy_and_motion": "Sc 52%, O 24%, Mn 23%"}, {"frequency_cm-1": 146, "symmetry": "E2", "area_percent_of_strongest": null, "kinetic_energy_and_motion": "Mn 77%, O 22%"}, {"frequency_cm-1": 147, "symmetry": "E1", "area_percent_of_strongest": null, "kinetic_energy_and_motion": "Mn 79%, O 19%"}, {"frequency_cm-1": 155, "symmetry": "E2", "area_percent_of_strongest": null, "kinetic_energy_and_motion": "Mn 58%, Sc 21%, O 20%"}, {"frequency_cm-1": 192, "symmetry": "E1", "area_percent_of_strongest": null, "kinetic_energy_and_motion": "Sc 51%, Mn 43%"}, {"frequency_cm-1": 226, "symmetry": "A1", "area_percent_of_strongest": null, "kinetic_energy_and_motion": "Sc 70%, O 30%"}, {"frequency_cm-1": 229, "symmetry": "E2", "area_percent_of_strongest": null, "kinetic_energy_and_motion": "Mn 50%, Sc 35%"}, {"frequency_cm-1": 237, "symmetry": "E1", "area_percent_of_strongest": null, "kinetic_energy_and_motion": "Mn 53%, Sc 35%"}, {"frequency_cm-1": 261, "symmetry": "A1", "area_percent_of_strongest": null, "kinetic_energy_and_motion": "O 68%, Sc 30%"}, {"frequency_cm-1": 284, "symmetry": "A1", "area_percent_of_strongest": null, "kinetic_energy_and_motion": "Mn 81%"}, {"frequency_cm-1": 290, "symmetry": "E2", "area_percent_of_strongest": null, "kinetic_energy_and_motion": "Sc 62%, O 32%"}, {"frequency_cm-1": 301, "symmetry": "E1", "area_percent_of_strongest": null, "kinetic_energy_and_motion": "Sc 91%"}, {"frequency_cm-1": 320, "symmetry": "E2", "area_percent_of_strongest": null, "kinetic_energy_and_motion": "Sc 70%, O 25%"}, {"frequency_cm-1": 320, "symmetry": "E1", "area_percent_of_strongest": null, "kinetic_energy_and_motion": "Sc 62%, O 26%"}, {"frequency_cm-1": 327, "symmetry": "E2", "area_percent_of_strongest": null, "kinetic_energy_and_motion": "O 57%, Sc 36%"}, {"frequency_cm-1": 344, "symmetry": "E1", "area_percent_of_strongest": null, "kinetic_energy_and_motion": "O 89%"}, {"frequency_cm-1": 354, "symmetry": "E1", "area_percent_of_strongest": null, "kinetic_energy_and_motion": "O 72%, Mn 19%; stretches Mn–O"}, {"frequency_cm-1": 358, "symmetry": "A1", "area_percent_of_strongest": null, "kinetic_energy_and_motion": "Sc 43%, O 42%, Mn 15%"}, {"frequency_cm-1": 368, "symmetry": "E2", "area_percent_of_strongest": null, "kinetic_energy_and_motion": "O 73%, Mn 18%"}, {"frequency_cm-1": 389, "symmetry": "E2", "area_percent_of_strongest": null, "kinetic_energy_and_motion": "O 84%; stretches Mn–O"}, {"frequency_cm-1": 395, "symmetry": "E1", "area_percent_of_strongest": null, "kinetic_energy_and_motion": "O 90%"}, {"frequency_cm-1": 406, "symmetry": "E1", "area_percent_of_strongest": null, "kinetic_energy_and_motion": "O 83%"}, {"frequency_cm-1": 410, "symmetry": "E2", "area_percent_of_strongest": null, "kinetic_energy_and_motion": "O 78%, Mn 17%"}, {"frequency_cm-1": 431, "symmetry": "E1", "area_percent_of_strongest": null, "kinetic_energy_and_motion": "O 88%"}, {"frequency_cm-1": 443, "symmetry": "A1", "area_percent_of_strongest": null, "kinetic_energy_and_motion": "O 79%"}, {"frequency_cm-1": 448, "symmetry": "E2", "area_percent_of_strongest": null, "kinetic_energy_and_motion": "O 97%"}, {"frequency_cm-1": 470, "symmetry": "A1", "area_percent_of_strongest": null, "kinetic_energy_and_motion": "O 89%"}, {"frequency_cm-1": 480, "symmetry": "A1", "area_percent_of_strongest": null, "kinetic_energy_and_motion": "O 55%, Mn 43%; stretches Mn–O"}, {"frequency_cm-1": 517, "symmetry": "E2", "area_percent_of_strongest": null, "kinetic_energy_and_motion": "O 98%; stretches Mn–O"}, {"frequency_cm-1": 523, "symmetry": "E1", "area_percent_of_strongest": null, "kinetic_energy_and_motion": "O 99%; stretches Mn–O"}, {"frequency_cm-1": 543, "symmetry": "E1", "area_percent_of_strongest": null, "kinetic_energy_and_motion": "O 95%; stretches Mn–O"}, {"frequency_cm-1": 544, "symmetry": "E2", "area_percent_of_strongest": null, "kinetic_energy_and_motion": "O 93%; stretches Mn–O"}, {"frequency_cm-1": 582, "symmetry": "A1", "area_percent_of_strongest": null, "kinetic_energy_and_motion": "O 91%; stretches Mn–O"}, {"frequency_cm-1": 604, "symmetry": "E2", "area_percent_of_strongest": null, "kinetic_energy_and_motion": "O 82%, Mn 17%; stretches Mn–O"}, {"frequency_cm-1": 604, "symmetry": "E1", "area_percent_of_strongest": null, "kinetic_energy_and_motion": "O 80%, Mn 19%; stretches Mn–O"}, {"frequency_cm-1": 653, "symmetry": "E2", "area_percent_of_strongest": null, "kinetic_energy_and_motion": "O 100%; stretches Mn–O"}, {"frequency_cm-1": 653, "symmetry": "E1", "area_percent_of_strongest": null, "kinetic_energy_and_motion": "O 99%; stretches Mn–O"}, {"frequency_cm-1": 689, "symmetry": "A1", "area_percent_of_strongest": null, "kinetic_energy_and_motion": "O 100%; stretches Mn–O"}], "optical_modes_by_where_symmetry_allows_them": {"Raman": "15E2", "Raman and infrared": "9A1 + 14E1", "neither Raman nor infrared": "5A2 + 5B1 + 10B2"}, "mean_electronic_permittivity_in_PBEsol": null}, "ground_state": {"method": "r²SCAN+U", "program": "dft", "energy_above_hull_meV_per_atom": 0, "magnetic_order": "ferrimagnetic"}, "notes_on_the_results": {"notes": ["Those differ slightly, which adds to the error of any difference between the runs, and can by itself fail a check.", "By the unsettled areas, the line of largest area, at 261 cm⁻¹ and of symmetry A1, has an efficiency of 3779 × 10⁻⁹ per cm and steradian, and 26% of the area of all the transverse lines. Together, they have 14804 × 10⁻⁹ per cm and steradian.", "In the vibration at 261 cm⁻¹, with the largest move of an atom taken as 0.1 Å, the first-order changes of length include 0.00 to +0.02 Å for Mn–O (1.88 to 1.98 Å long, and changing most at 1.97) and −0.16 to +0.07 Å for Sc–O (2.13 to 2.27 Å long, and changing most at 2.27).", "For the three strongest lines by the unsettled areas, the sites with at least 15% of the kinetic energy are: Sc2 (27%), O4 (24%), O2 (24%) and O3 (17%) in the A1 line at 261 cm⁻¹; O3 (28%), O4 (26%) and O2 (21%) in the E2 line at 389 cm⁻¹; O3 (51%) and O4 (49%) in the A1 line at 689 cm⁻¹. An element's sites are numbered in the structure's order.", "The Raman tensors hadn't quite settled with the k-points and the real-space grids. The DFT code bounds their error by 19% of the largest entry, and a strength goes as their square.", "With a least direct gap of only 0.53 eV in PBEsol, the Raman strengths are rough, and in our test a gap of 1.2 eV gave ZnO the wrong strongest line. They grow fast as a gap narrows, so any error in the gap shows in them, and a laser of 2.33 eV that is near the real gap, or above it, gives other strengths, by resonance.", "A separate calculation of its harmonic spectrum, by frozen waves, found no imaginary mode at its own wavevectors."]}, "run_times": {"this_property": ["r²SCAN+U finite-difference Γ-point phonons with their ground state (30 atoms, 81 k-points, spin-polarised): 56 min on 16 vCPUs (AMD EPYC).", "PBEsol single point (30 atoms, 32 k-points, spin-polarised): 31 s on 4 vCPUs (AMD EPYC).", "PBEsol DFPT Raman tensors and χ⁽²⁾ with their ground state (30 atoms, 32 k-points, 256-point k-mesh for the field's response in a reduced basis, spin-polarised): 86 min on 16 vCPUs (AMD EPYC).", "PBEsol single point, 2 runs (30 atoms, spin-polarised): 31 s (81 k-points) and 46 s (120 k-points) on 16 vCPUs (AMD EPYC).", "PBEsol single point (30 atoms, 32 k-points, spin-polarised): 53 s on 4 vCPUs (AMD EPYC).", "PBEsol DFPT permittivity and Born charges with their ground state (30 atoms, 81 k-points, 384-point k-mesh for the field's response in a reduced basis, spin-polarised): 10 min on 16 vCPUs (AMD EPYC).", "PBEsol single point with band energies, 2 runs (30 atoms, 120 k-points, spin-polarised): 51 s (bands at 15 k-points) and 1.9 min (bands at 111 k-points) on 16 vCPUs (AMD EPYC).", "Together these used 42 vCPU-hours."]}}